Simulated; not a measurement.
{"material": "amorphous SiO₂/largely crystalline HfO₂ with an oxide layer of 50% Rb and 50% Zr", "family": "dipole layers between amorphous silica and largely crystalline hafnia", "design": {"dopant": "Rb", "codopant": "Zr", "share": 50}, "added_cations_1e14_per_cm2": {"Rb": 3.63, "Zr": 3.63}, "method": "Learned potentials made this structure. NEP89 quenched the two films, and PET-MAD relaxed them, and then, with every mass set to 25 u, melted the middle of the stack at 5000 K, held it at 3200 K for 4.5 ps, cooled it to 1400 K in 9 ps and then to 100 K, and relaxed it. r²SCAN at 500 eV (PAW, Γ point, dipole correction) then relaxed it for up to 12 steps, towards 0.12 eV/Å. Atoms tagged 0 stayed where the potentials put them, and those tagged 2 moved as one body. The undoped stacks' and crystalline oxides' values were calculated beforehand in the DFT code, with the same PAW files. A threshold shift is the vacuum step of a blank, which is the same stack with a layer of HfO₂, less this stack's.", "check_against_measurements": "This method missed its check: for six elements, differences between mean shifts were 0.32 V off, where 0.25 was allowed and predicting no change gives 0.44. That supports a large change's direction, and not its size. The other quantities are unchecked. No measured shift was compared for Rb. No measured shift was compared for Zr.", "limits": "There is no silicon channel, gate metal or fixed charge, and the layer was put at the interface by hand. The potentials have no explicit long-range electrostatics. PET-MAD's energies favour large dipoles more than r²SCAN's do, so it probably exaggerates differences between layers. The slab's free faces can set its gap. The melt's height is fixed by an assumed volume for each oxide, which the added thickness mostly repeats.", "note": "This is one small glass. Its step scatters from glass to glass by 0.6 to 1.2 V, depending on the layer, so only the mean of many is a prediction. A state's shares are as the DFT code divides it among the atoms, and another division would give other shares.", "zero_of_the_shifts": "The blank only adds HfO₂ to HfO₂, which should shift nothing, yet its vacuum step lies 0.26 ± 0.05 V from that of the stack with no layer, for an unknown cause. So the zero of these shifts is unsure by about that much, and those from the blank were mostly more negative than the measured ones.", "threshold_shift_of_all_cells_V": {"mean": -1.13, "standard_error": 0.084, "cells": 127, "mean_from_the_stack_with_no_layer": -0.869}, "r2SCAN": {"vacuum_step_hafnia_less_silica_eV": 1.247, "slab_gap_eV": 3.075, "highest_filled_state_shares": {"O": 0.95, "Si": 0.0, "Hf": 0.05, "Rb": 0.0, "Zr": 0.0}, "lowest_empty_state_shares": {"O": 0.65, "Si": 0.32, "Hf": 0.0, "Rb": 0.03, "Zr": 0.0}, "threshold_shift_V": -2.664, "largest_force_left_eV_per_angstrom": 0.068, "dopants": {"Rb": {"effective_coordination_number": 5.67, "oxygen_bond_angstrom": 2.894, "share_of_its_oxygens_on_Si": 0.73, "share_of_its_oxygens_on_Hf": 0.27}, "Zr": {"effective_coordination_number": 5.85, "oxygen_bond_angstrom": 2.112, "share_of_its_oxygens_on_Si": 0.45, "share_of_its_oxygens_on_Hf": 0.5}}, "Si_O_Si_bridges": 43, "oxygens_on_one_Si": 10, "O_O_bonds": 0}, "structure_from_the_learned_potentials": {"cell_angstrom": [10.5, 10.5, 29.0], "elements": "O O O O O O Si O O O O O Si Si O O Si O O Si O O Si Si O O O Si O Si Si O O O O O Si O O O Si O O Si Si Si O Si Si Si Si Si O O Si Si O O O O O Si O O Si O O O O O O O Hf O Hf Hf O Hf Hf Hf O Hf O O O O O O O Hf Hf O Hf Hf O O O O Hf O O O Hf O O O O Hf O O O O O Hf O O O Hf Hf Hf O Hf O O O Hf Hf O O O O O O O O O O Hf Hf O O O Hf O Rb O Zr O O O O O Rb O Rb Zr O Zr Zr O Rb O", "tags": "110111010000111101000011111101010110011010100010111110011111100110000001211121212222122121212111212211212112111221112111122221221122122221211122111111111111111111", "positions_angstrom": [[7.241, 4.536, 10.876], [4.436, 1.753, 12.842], [5.738, 10.232, 6.218], [6.237, 8.284, 10.419], [3.274, 6.793, 13.444], [4.569, 1.181, 10.372], [6.43, 6.566, 7.446], [1.045, 6.617, 12.178], [1.25, 0.537, 7.331], [0.655, 1.933, 5.21], [3.642, 8.702, 6.656], [6.142, 5.999, 8.968], [4.512, 3.101, 13.785], [5.271, 7.052, 9.972], [10.058, 1.338, 9.015], [5.749, 10.116, 12.193], [0.728, 7.141, 7.847], [2.296, 1.967, 9.312], [9.621, 7.134, 5.3], [8.644, 1.46, 8.185], [10.139, 5.967, 7.604], [3.02, 0.403, 5.538], [4.508, 5.913, 12.872], [9.13, 1.068, 15.205], [7.142, 8.018, 12.994], [9.252, 3.399, 11.271], [0.112, 8.662, 10.838], [1.854, 7.542, 13.33], [0.461, 9.756, 5.105], [6.896, 8.994, 11.789], [0.999, 1.764, 8.367], [4.722, 6.326, 11.28], [2.16, 6.698, 7.194], [1.082, 6.956, 9.41], [6.768, 1.991, 11.473], [4.944, 6.432, 6.731], [1.363, 0.512, 5.714], [7.753, 2.48, 9.118], [5.946, 3.152, 14.464], [7.773, 0.113, 7.959], [3.316, 0.668, 9.525], [8.379, 9.39, 5.788], [9.446, 6.137, 10.67], [7.14, 9.61, 6.845], [4.124, 10.233, 6.595], [3.674, 7.267, 7.366], [4.158, 4.324, 12.73], [10.28, 2.947, 6.195], [0.278, 7.055, 10.816], [9.345, 10.333, 12.642], [1.23, 9.69, 11.407], [7.752, 2.977, 10.684], [8.741, 5.381, 13.074], [0.056, 8.493, 7.251], [9.87, 8.713, 5.798], [5.431, 1.124, 11.768], [0.258, 0.41, 11.888], [2.098, 8.992, 12.572], [6.95, 4.41, 18.237], [8.733, 1.017, 13.58], [8.553, 2.451, 15.764], [9.252, 5.818, 6.248], [8.962, 2.128, 6.733], [8.236, 9.908, 11.491], [8.696, 4.992, 11.544], [9.746, 4.379, 5.604], [3.961, 7.389, 8.962], [6.796, 8.162, 7.509], [7.65, 5.815, 6.653], [4.055, 0.388, 8.089], [0.745, 3.134, 7.511], [2.342, 10.109, 10.249], [5.094, 6.622, 22.365], [3.355, 9.989, 18.097], [3.419, 3.489, 16.656], [8.584, 5.671, 18.569], [5.093, 2.738, 23.838], [6.77, 8.368, 19.71], [3.343, 4.034, 23.468], [1.533, 0.426, 18.532], [1.594, 2.739, 23.84], [6.845, 9.285, 23.466], [10.344, 0.255, 22.08], [6.843, 2.784, 21.884], [5.051, 9.442, 19.953], [5.096, 7.99, 23.836], [5.093, 10.43, 23.89], [2.796, 2.094, 18.106], [3.342, 2.783, 21.883], [1.491, 5.544, 18.418], [3.344, 9.285, 23.466], [8.656, 6.894, 20.202], [6.841, 4.034, 23.468], [10.254, 3.011, 19.751], [5.114, 6.925, 20.249], [1.466, 4.142, 19.989], [3.344, 0.256, 22.076], [8.571, 1.622, 20.238], [8.592, 6.62, 22.366], [10.347, 8.035, 21.88], [8.646, 9.39, 19.704], [7.747, 5.087, 15.869], [10.344, 9.282, 23.467], [1.594, 1.588, 20.259], [3.345, 5.507, 22.079], [6.67, 9.821, 18.124], [5.027, 1.655, 20.075], [1.593, 6.62, 22.364], [10.307, 1.591, 18.286], [8.584, 4.225, 20.093], [0.172, 0.566, 15.312], [8.594, 7.989, 23.837], [8.593, 10.431, 23.895], [6.914, 3.052, 19.81], [1.918, 4.808, 16.604], [3.485, 7.028, 18.201], [10.344, 2.782, 21.886], [5.092, 0.561, 18.369], [10.395, 8.23, 19.659], [3.263, 3.091, 19.869], [8.68, 7.668, 15.567], [5.095, 1.371, 22.365], [3.345, 8.034, 21.881], [1.593, 5.18, 23.891], [5.093, 5.18, 23.893], [5.129, 5.656, 18.548], [1.594, 1.37, 22.368], [8.595, 2.74, 23.841], [0.027, 9.556, 17.803], [3.361, 4.572, 18.55], [8.59, 5.18, 23.894], [6.842, 5.506, 22.078], [1.575, 6.9, 20.16], [6.847, 8.035, 21.88], [1.593, 7.989, 23.835], [6.846, 0.258, 22.078], [1.594, 10.43, 23.893], [3.372, 8.328, 19.687], [10.343, 4.034, 23.47], [1.569, 9.429, 19.901], [6.837, 6.956, 18.274], [7.131, 1.871, 18.144], [8.596, 1.372, 22.369], [10.341, 5.507, 22.08], [5.754, 9.369, 15.292], [5.179, 4.166, 20.026], [6.742, 3.32, 16.351], [9.783, 9.124, 13.571], [1.177, 7.722, 14.764], [3.2, 3.008, 14.718], [5.692, 6.093, 13.908], [8.432, 10.388, 16.133], [10.362, 4.376, 15.19], [5.021, 1.925, 16.814], [4.938, 3.508, 8.607], [7.622, 6.425, 14.413], [10.323, 6.9, 18.141], [8.586, 0.349, 18.27], [10.188, 8.931, 15.588], [10.194, 4.412, 18.193], [1.475, 2.856, 12.406], [5.017, 4.672, 16.65]]}, "structure_after_r2SCAN": {"cell_angstrom": [10.5, 10.5, 29.0], "elements": "O O O O O O Si O O O O O Si Si O O Si O O Si O O Si Si O O O Si O Si Si O O O O O Si O O O Si O O Si Si Si O Si Si Si Si Si O O Si Si O O O O O Si O O Si O O O O O O O Hf O Hf Hf O Hf Hf Hf O Hf O O O O O O O Hf Hf O Hf Hf O O O O Hf O O O Hf O O O O Hf O O O O O Hf O O O Hf Hf Hf O Hf O O O Hf Hf O O O O O O O O O O Hf Hf O O O Hf O Rb O Zr O O O O O Rb O Rb Zr O Zr Zr O Rb O", "tags": "110111010000111101000011111101010110011010100010111110011111100110000001211121212222122121212111212211212112111221112111122221221122122221211122111111111111111111", "positions_angstrom": [[7.13, 4.475, 10.87], [4.407, 1.81, 12.774], [5.738, 10.232, 6.218], [6.2, 8.399, 10.3], [3.126, 6.814, 13.335], [4.456, 0.935, 10.443], [6.43, 6.566, 7.446], [0.86, 6.611, 12.17], [1.25, 0.537, 7.331], [0.655, 1.933, 5.21], [3.642, 8.702, 6.656], [6.142, 5.999, 8.968], [4.488, 3.186, 13.672], [5.293, 7.113, 9.936], [10.059, 1.331, 9.002], [5.756, 10.063, 12.289], [0.728, 7.141, 7.847], [2.283, 1.931, 9.329], [9.621, 7.134, 5.3], [8.644, 1.46, 8.185], [10.139, 5.967, 7.604], [3.02, 0.403, 5.538], [4.441, 6.025, 12.858], [9.017, 1.166, 15.049], [7.209, 7.872, 12.753], [9.158, 3.361, 11.257], [-0.063, 8.599, 10.71], [1.706, 7.57, 13.257], [0.461, 9.756, 5.105], [6.888, 8.987, 11.707], [0.999, 1.764, 8.367], [4.751, 6.446, 11.278], [2.16, 6.698, 7.194], [1.055, 6.891, 9.417], [6.659, 1.93, 11.365], [4.944, 6.432, 6.731], [1.363, 0.512, 5.714], [7.746, 2.478, 9.085], [5.932, 3.297, 14.308], [7.773, 0.113, 7.959], [3.248, 0.578, 9.489], [8.379, 9.39, 5.788], [9.342, 6.052, 10.604], [7.14, 9.61, 6.845], [4.124, 10.233, 6.595], [3.674, 7.267, 7.366], [4.187, 4.423, 12.606], [10.28, 2.947, 6.195], [0.148, 6.997, 10.772], [9.265, 10.389, 12.514], [1.085, 9.626, 11.224], [7.678, 2.93, 10.646], [8.615, 5.329, 13.051], [0.056, 8.493, 7.251], [9.87, 8.713, 5.798], [5.377, 1.033, 11.779], [0.161, 0.377, 11.692], [1.961, 8.967, 12.404], [6.713, 4.461, 18.099], [8.696, 1.133, 13.396], [8.392, 2.531, 15.592], [9.252, 5.818, 6.248], [8.962, 2.128, 6.733], [8.157, 9.967, 11.37], [8.59, 4.94, 11.526], [9.746, 4.379, 5.604], [3.961, 7.389, 8.962], [6.796, 8.162, 7.509], [7.65, 5.815, 6.653], [4.055, 0.388, 8.089], [0.745, 3.134, 7.511], [2.182, 9.997, 10.038], [4.895, 6.648, 22.164], [3.172, 10.017, 17.912], [3.269, 3.553, 16.507], [8.395, 5.7, 18.286], [4.894, 2.764, 23.638], [6.596, 8.397, 19.514], [3.144, 4.06, 23.268], [1.356, 0.477, 18.35], [1.395, 2.765, 23.64], [6.646, 9.311, 23.265], [10.145, 0.282, 21.879], [6.644, 2.811, 21.683], [4.87, 9.485, 19.738], [4.897, 8.017, 23.636], [4.894, 10.457, 23.69], [2.647, 2.115, 17.909], [3.143, 2.81, 21.683], [1.33, 5.604, 18.232], [3.145, 9.311, 23.265], [8.448, 6.933, 19.953], [6.642, 4.06, 23.268], [10.076, 3.077, 19.558], [4.919, 6.976, 20.044], [1.288, 4.191, 19.786], [3.145, 0.283, 21.876], [8.378, 1.646, 20.024], [8.393, 6.647, 22.166], [10.148, 8.061, 21.679], [8.469, 9.434, 19.518], [7.734, 5.205, 15.944], [10.145, 9.308, 23.267], [1.416, 1.633, 20.053], [3.146, 5.533, 21.878], [6.508, 9.89, 17.935], [4.842, 1.691, 19.87], [1.394, 6.647, 22.163], [10.134, 1.644, 18.097], [8.403, 4.263, 19.86], [0.075, 0.715, 15.164], [8.395, 8.016, 23.636], [8.394, 10.457, 23.695], [6.725, 3.102, 19.646], [1.783, 4.87, 16.406], [3.247, 7.053, 18.032], [10.146, 2.808, 21.686], [4.896, 0.583, 18.198], [10.196, 8.245, 19.474], [3.08, 3.124, 19.69], [8.506, 7.768, 15.444], [4.896, 1.397, 22.165], [3.146, 8.06, 21.681], [1.394, 5.206, 23.691], [4.894, 5.207, 23.692], [4.936, 5.701, 18.398], [1.395, 1.397, 22.167], [8.396, 2.766, 23.64], [-0.162, 9.614, 17.602], [3.193, 4.601, 18.366], [8.391, 5.206, 23.694], [6.643, 5.533, 21.878], [1.372, 6.94, 19.96], [6.648, 8.061, 21.68], [1.394, 8.015, 23.634], [6.647, 0.285, 21.877], [1.396, 10.456, 23.693], [3.17, 8.374, 19.505], [10.144, 4.061, 23.269], [1.364, 9.472, 19.699], [6.614, 7.022, 18.046], [6.973, 1.943, 17.95], [8.397, 1.398, 22.168], [10.142, 5.533, 21.88], [5.72, 9.272, 15.256], [4.98, 4.208, 19.876], [6.58, 3.342, 16.278], [9.666, 9.2, 13.469], [1.06, 7.821, 14.689], [3.15, 3.103, 14.55], [5.546, 6.29, 13.958], [8.318, 10.461, 15.922], [10.213, 4.43, 15.118], [4.889, 1.985, 16.616], [4.375, 3.923, 9.862], [7.524, 6.422, 14.39], [10.151, 6.959, 17.906], [8.412, 0.418, 18.142], [10.031, 9.013, 15.51], [10.029, 4.461, 17.982], [1.162, 2.544, 12.834], [4.868, 4.718, 16.46]]}, "run_times": ["melt and quench of 2 cells with the learned potential PET-MAD, 64 runs (162 atoms): 2,123 to 4,220 s each on 4 vCPUs (AMD EPYC, Intel Xeon).", "r²SCAN relaxation, 127 runs (162 atoms): 100 to 1,238 s each on 16 vCPUs (AMD EPYC, Intel Xeon).", "HSE06 single point, 4 runs (162 atoms): 411 to 592 s each on 16 vCPUs (AMD EPYC)."]}